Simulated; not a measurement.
{"formula": "Zn2TeS", "space_group": "Cm", "property": "point defect", "of": {"defect": "Pm on Zn's site", "site": ["Zn", "2a", 0.7437, 0, 0.2031]}, "method": {"name": "r²SCAN supercell at one k-point, searched from several starting structures in PBEsol, corrected for its size, and set against HSE06's band edges, with the 4f electrons of Pm held in the core, as many as Pm³⁺ has", "program": "VASP 6.6.1, with our DFT code for the band edges and the permittivity, and pydefect 0.10.1 for the correction", "known_error": "This sort of defect wasn't checked systematically, but donors' levels deeper than 0.1 eV were 0.4 eV from measured ones on average, and anion vacancies' 0.6 eV; any level at which the 4f shell of Pm gains or loses an electron is missing, and so is any charge that needs one; formation energies were 0.5 eV off for Schottky and Frenkel pairs, nearly all in halides, and a like calculation of neutral oxygen vacancies was 0.8 eV off."}, "notes": ["The 4f electrons of Pm are held in the core, so any band edge, level or trapping that they would bring is left out.", "Only the nearest neighbours are listed, so longer bonds may be left out.", "The remaining notes are on the crystal's structure and ground state.", "The gap in r²SCAN is typically 20 to 30% too narrow, by our tests."], "caution": "Some of these results are doubtful; see the notes after them.", "values": {"host_band_gap_eV": 2.1, "stable_charges": [1, 0], "transition_levels": [{"charges": "+1/0", "above_valence_band_eV": 2.08, "below_conduction_band_eV": 0.02, "kind": "shallow donor"}], "formation_energy_with_fermi_level_at_valence_band_top_eV": {"+1": 0.1, "0": 2.18, "-1": 4.35}, "formation_energy_with_fermi_level_in_mid_gap_eV": 1.15, "growth_for_these_energies": {"favours_the_defect": "most", "chemical_potentials_from_elements_at_0_K_eV": {"Pm": -3.05, "Zn": 0.0}, "in_equilibrium_with": ["the phases into which the crystal would decompose, in its place", "solid ZnS from the Materials Project", "solid Pm₂S₃ (structure by analogy)", "solid PmZn₁₁ (structure by analogy)"]}}, "structure": {"cell": {"a": 13.464, "b": 4.078, "c": 7.037, "beta": 100.39}, "sites": [["Zn", "2a", 0, 0, 0], ["Zn", "2a", 0.2278, 0, 0.748], ["Zn", "2a", 0.4718, 0, 0.4433], ["Zn", "2a", 0.7437, 0, 0.2031], ["Te", "2a", 0.4256, 0, 0.7915], ["Te", "2a", 0.6692, 0, 0.5256], ["S", "2a", 0.1784, 0, 0.0482], ["S", "2a", 0.921, 0, 0.275]], "relaxed_in": "r²SCAN", "starting_structure": "a calculated one from the Alexandria database"}, "ground_state": {"method": "r²SCAN", "program": "our DFT code", "energy_above_hull_meV_per_atom": 50, "magnetic_order": "none"}, "notes_on_the_results": {"notes": ["Charges from +1 to −1 were calculated, in a supercell of 48 atoms whose images lie 10.7 Å apart. There, at one mean-value k-point, away from Γ, VASP relaxed 14 defect structures with PBEsol, and then, with r²SCAN, the best at each charge that the defect held. A relaxation stops, often at its first step in the second functional, once it is predicted to gain under 4 meV more in the first or 8 meV in the second, and that gain is counted. One that runs out of steps may have up to 50 meV left. The size correction (after Kumagai and Oba) uses a static permittivity of 9.8 to 10.2 by axis. Of three sites it is on the one that is lowest at a charge of +1, by 0.58 and 1.13 eV in PBEsol. Its other charges were started only there, and on another site its levels may differ. Of the four sites that Zn has, only three were calculated.", "Aligned by the mean electrostatic potential, HSE06's valence-band top lies 0.29 eV below r²SCAN's, and its conduction-band bottom 0.19 eV above r²SCAN's, whose gap is 1.61 eV with the supercell's settings. These values leave out spin–orbit coupling, which narrows the ground state's gap by 0.10 eV. Unless it is said below, a deep level stays put while those edges move, so its depth changes by that edge's shift.", "The level (+1/0) is shallow: no deeper state of its electron was found by a search that began in PBEsol, and a hydrogen-like model with a calculated band mass of 0.17 free-electron masses binds it by roughly 0.023 eV. No negative state was found to be stable in the gap (though the crossing (+1/−1) lies only 0.03 eV inside the conduction band).", "At a charge of +1, it has 3 S at 2.65 to 2.70 Å and 1 Te at 3.31 Å, where Zn had 3 S at 2.35 to 2.40 Å and 1 Te at 2.64 Å, and lies 0.9 Å off the site.", "At a charge of −1 it or the atoms near it can rearrange, but the best such structure that was found misses being stable by 0.07 eV where it comes nearest: it has 3 S at 2.66 to 2.81 Å, 1 Zn at 2.86 Å and 1 Te at 3.26 Å, where Zn had 3 S at 2.35 to 2.40 Å and 1 Te at 2.64 Å, and lies 0.8 Å off the site, and one Zn atom has moved 1.3 Å towards the defect's site.", "These energies put the crystal 50 meV per atom above its competing phases of other formulas, so it is taken as level with them, which narrows the chemical potentials' range or fixes them.", "No growth is in equilibrium with so unstable a crystal. Its own atoms' chemical potentials are on average 0.05 eV higher than those that are used, and one element's may be many times that, which would shift the formation energies, but not the levels."]}, "run_times": {"this_property": ["Our DFT code, r²SCAN single point (8 atoms, 60 k-points): 5 s on 4 vCPUs (Intel Xeon 6975P-C).", "Our DFT code, HSE06 single point with band energies (8 atoms, 64 k-points, bands at 1 k-point): 79 s on 16 vCPUs (AMD EPYC).", "Our DFT code, r²SCAN single point with band energies (8 atoms, 96 k-points, bands at 4 k-points): 18 s on 4 vCPUs (Intel Xeon Platinum 8488C).", "Our DFT code, r²SCAN DFPT Γ-point phonons, permittivity and Born charges with their ground state (8 atoms, 80 k-points, 640-point k-mesh for the density and further k-points of its own for the field's response): 95 s on 16 vCPUs (AMD EPYC).", "pydefect, finite-size charge corrections, 14 runs: 2 to 3 s each on 4 vCPUs (AMD EPYC), summing to 31 s.", "Its runs, timed or not, include those on the perfect crystal, and any on an element, but not those behind its hull of competing phases."]}}